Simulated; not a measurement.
{"formula": "La6Ge3TeSe2", "space_group": "C2/m", "property": "orbital make-up of the electronic states", "method": {"name": "r²SCAN+rVV10, with Löwdin's projections of the states", "program": "our DFT code", "known_error": "In our tests on 61 crystals, our DFT code and VASP agreed within 0.05 eV on a centre and 1 point on a share nine times in ten, but another choice of orbitals often changes a share by 10 to 60% of itself, and typically moves a centre by 0.1 eV, or by 0.3 for an early metal's d and 0.7 for a metal's p."}, "notes": ["Our DFT code projects the states on free atoms' orbitals, made orthogonal by Löwdin's method, and our own script averages over energy, so counts and shares are approximate.", "A shell's centre is the mean energy of the middle 80% of its filled states, over all its element's atoms, and its marks are the means around their 10% and 90% points. Its count includes its share of the bonds, so a formally empty shell has one too.", "Energies are from the Fermi level, and states are counted down to −12 eV, or −17 for La 5d, Ge 4s, Ge 4p, Te 5s, Te 5p and Se 4p. A shell may have gaps between its marks, so its centre is a mean and needn't be a level. Weight in a distant band can pull a mark far out, and the centre too.", "Densities of states are of both spins, and are converged to about 5%, except beside narrow peaks and in dips. Those at the Fermi level are averaged over about 0.1 eV, so beside a steep edge they take in its tail.", "The rest of the states lies in shells that aren't named, such as most elements' outer s, or in no orbital, as between the atoms. Most metals' empty p shells aren't projected on, so their neighbours' counts and shares take in part of that weight.", "The d shell of La is wide enough to take in part of the neighbours' states, so its weight in the filled states and at the Fermi level can be too high.", "The f shell of La is empty in the free atom, so its count is mixed in from other states, and its weight in the filled states and at the Fermi level depends much on the projection.", "These states are calculated without spin–orbit coupling, which would split Se 4p and Te 5p."], "caution": "The crystal's structure or ground state is in some doubt; see the notes after the results.", "values": {"filled_shells": {"La 5d": {"electrons_per_atom": 2.0, "centre_eV": null, "lower_mark_eV": null, "upper_mark_eV": -0.4}, "La 4f": {"electrons_per_atom": 0.1, "centre_eV": -1.27, "lower_mark_eV": -4.1, "upper_mark_eV": -0.3}, "Ge 4s": {"electrons_per_atom": 1.4, "centre_eV": -7.07, "lower_mark_eV": -7.3, "upper_mark_eV": -6.6}, "Ge 4p": {"electrons_per_atom": 3.1, "centre_eV": -0.78, "lower_mark_eV": -2.4, "upper_mark_eV": -0.3}, "Te 5s": {"electrons_per_atom": 1.6, "centre_eV": -11.31, "lower_mark_eV": -11.4, "upper_mark_eV": -11.1}, "Te 5p": {"electrons_per_atom": 4.5, "centre_eV": -3.08, "lower_mark_eV": -3.8, "upper_mark_eV": -2.1}, "Se 4p": {"electrons_per_atom": 4.6, "centre_eV": -3.33, "lower_mark_eV": -3.8, "upper_mark_eV": -2.6}}, "states_at_the_fermi_level_per_eV_per_atom": 0.13, "mean_states_per_eV_per_atom_in_ranges_from_the_fermi_level": {"−1.5 to 0 eV": 0.99, "−0.3 to 0 eV": 0.38, "0 to 0.3 eV": 0.096, "0 to 1.5 eV": 0.32}, "shares_at_the_fermi_level_percent": {"La 5d": 40, "Ge 4p": 40, "La 4f": 10, "Se 4p": 5, "Te 5p": 3, "the rest": 2}, "states_at_the_fermi_level_per_eV_per_atom_of_its_element": {"La 5d": 0.1, "La 4f": 0.025, "Ge 4s": 0.0, "Ge 4p": 0.2, "Te 5s": 0.0, "Te 5p": 0.045, "Se 4p": 0.036}}, "structure": {"cell": {"a": 19.325, "b": 4.419, "c": 8.881, "beta": 103.57}, "sites": [["La", "4i", 0.1645, 0, 0.0895], ["La", "4i", 0.173, 0, 0.5793], ["La", "4i", 0.4983, 0, 0.7661], ["Ge", "2a", 0, 0, 0], ["Ge", "4i", 0.3343, 0, 0.6682], ["Te", "2c", 0, 0, 0.5], ["Se", "4i", 0.3324, 0, 0.1654]], "relaxed_in": "r²SCAN+rVV10", "starting_structure": "a calculated one from the Alexandria database"}, "ground_state": {"method": "r²SCAN+rVV10", "program": "our DFT code", "energy_above_hull_meV_per_atom": 18, "magnetic_order": "none"}, "notes_on_the_results": {"notes": ["Part of La 5d lies far down, among the s bands, which pull its lower mark down to −7.3 eV, and can pull its centre too, which comes out at −2.02 eV, so neither is given as a value.", "Within 1.5 eV of the Fermi level the density of states, per eV and atom and averaged over about 0.1 eV, is highest (1.67) at −0.60 eV. It stays above half of that from −1.23 to −0.28 eV. Within 1.5 eV of the Fermi level it is lowest (0.083) at +0.05 eV.", "The remaining notes are on the crystal's structure and ground state.", "The ground state's bands, in r²SCAN+rVV10, touch or overlap only slightly, and that functional can close a real gap."]}, "run_times": {"this_property": ["Our DFT code, r²SCAN+rVV10 single point with density of states (12 atoms, 256 k-points, 1,800-point k-mesh for the density of states): 2.0 min on 16 vCPUs (AMD EPYC)."]}}